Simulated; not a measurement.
{"formula": "Ca4MgAu", "space_group": "C2/c", "property": "orbital make-up of the electronic states", "method": {"name": "r²SCAN, with Löwdin's projections of the states", "program": "our DFT code", "known_error": "In our tests on 61 crystals, our DFT code and VASP agreed within 0.05 eV on a centre and 1 point on a share nine times in ten, but another choice of orbitals often changes a share by 10 to 60% of itself, and typically moves a centre by 0.1 eV, or by 0.3 for an early metal's d and 0.7 for a metal's p."}, "notes": ["Our DFT code projects the states on free atoms' orbitals, made orthogonal by Löwdin's method, and our own script averages over energy, so counts and shares are approximate.", "A shell's centre is the mean energy of the middle 80% of its filled states, over all its element's atoms, and its marks are the means around their 10% and 90% points. Its count includes its share of the bonds, so a formally empty shell has one too.", "Energies are from the Fermi level, and states are counted down to −12 eV. A shell may have gaps between its marks, so its centre is a mean and needn't be a level. Weight in a distant band can pull a mark far out, and the centre too.", "Densities of states are of both spins, and are converged to about 5%, except beside narrow peaks and in dips. Those at the Fermi level are averaged over about 0.1 eV, so beside a steep edge they take in its tail.", "The empty d shell of Ca is projected on for the shares, and not for the counts.", "The d shell of Ca is wide enough to take in part of the neighbours' states, so its weight at the Fermi level can be too high.", "These states are calculated without spin–orbit coupling, which would split Au 5d."], "caution": "Some of these results are doubtful; see the notes after them.", "values": {"filled_shells": {"Au 5d": {"electrons_per_atom": 9.8, "centre_eV": -4.94, "lower_mark_eV": -5.3, "upper_mark_eV": -4.4}}, "states_at_the_fermi_level_per_eV_per_atom": 0.81, "mean_states_per_eV_per_atom_in_ranges_from_the_fermi_level": {"−1.5 to 0 eV": 0.55, "−0.3 to 0 eV": 0.69, "0 to 0.3 eV": 0.99, "0 to 1.5 eV": 0.99}, "shares_at_the_fermi_level_percent": {"Ca 3d": 56, "Au 5d": 1, "the rest": 43}, "states_at_the_fermi_level_per_eV_per_atom_of_its_element": {"Ca 3d": 0.68, "Au 5d": 0.038}}, "structure": {"cell": {"a": 9.494, "b": 13.898, "c": 6.501, "beta": 110.32}, "sites": [["Ca", "8f", 0.1096, 0.1711, 0.0567], ["Ca", "8f", 0.2169, 0.4196, 0.364], ["Mg", "4e", 0, 0.6231, 0.25], ["Au", "4e", 0, 0.0009, 0.25]], "relaxed_in": "r²SCAN", "starting_structure": "a calculated one from the Alexandria database"}, "ground_state": {"method": "r²SCAN", "program": "our DFT code", "energy_above_hull_meV_per_atom": 71, "magnetic_order": "none"}, "notes_on_the_results": {"notes": ["Within 1.5 eV of the Fermi level the density of states, per eV and atom and averaged over about 0.1 eV, is highest (1.27) at the upper end of that range. Within 1.5 eV of the Fermi level it is lowest (0.35) at −1.35 eV.", "The rest of the states lies in shells that aren't named, such as most elements' outer s, or in no orbital, as between the atoms. At the Fermi level it is so large that the named shells are a poor description. Most metals' empty p shells aren't projected on, so their neighbours' counts and shares take in part of that weight.", "The remaining notes are on the crystal's structure and ground state.", "The crystal lies 71 meV per atom above another structure of this formula, one from Alexandria in space group F-43m."]}, "run_times": {"this_property": ["Our DFT code, r²SCAN single point with density of states, 2 runs (12 atoms, 150 k-points, 891-point k-mesh for the density of states): 38 to 50 s each on 16 vCPUs.", "Of these, the runs added for the analysis of the shells (methods run: r²SCAN) used 13 vCPU-minutes.", "Of these, the runs added for the analysis of the Fermi level (methods run: r²SCAN) used 10 vCPU-minutes.", "A calculation may also rest on runs that weren't added for it."]}}